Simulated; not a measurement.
{"formula": "Ca3SbBO3", "space_group": "P6_3/mmc", "property": "point defect", "of": {"defect": "F on O's site"}, "method": {"name": "HSE06 supercell at one k-point, with the atoms held where r²SCAN left them after a search in PBEsol, and corrected for its size", "program": "VASP 6.6.1, with our DFT code for the band gap and the permittivities, and pydefect 0.10.1 for the correction"}, "notes": ["Charges from +1 to −1 were calculated, in a supercell of 64 atoms whose images lie 10.3 Å apart. There, at one mean-value k-point, away from Γ, VASP relaxed ten defect structures with PBEsol, and then, with r²SCAN, the best at each charge that the defect held. A relaxation stops, often at its first step in the second functional, once it is predicted to gain under 4 meV more in the first or 8 meV in the second, and that gain is counted. One that runs out of steps may have up to 50 meV left. The size correction (after Kumagai and Oba) uses a static permittivity of 10.0 to 13.8 by axis.", "Only the nearest neighbours are listed, so longer bonds may be left out.", "The remaining notes are on the crystal's structure and ground state.", "The gap in r²SCAN is typically 20 to 30% too narrow, by our tests.", "With spin–orbit coupling a gap in r²SCAN is usually too narrow, so it needn't be nearer the real one than the gap without."], "caution": "Some of these results are doubtful; see the notes after them.", "values": {"host_band_gap_eV": 2.89, "stable_charges": [1, -1], "transition_levels": [{"charges": "+1/-1", "above_valence_band_eV": 2.56, "below_conduction_band_eV": 0.34}]}, "structure": {"cell": {"a": 5.132, "c": 12.781}, "sites": [["Ca", "2b", 0, 0, 0.25], ["Ca", "4f", "1/3", "2/3", 0.6135], ["Sb", "2a", 0, 0, 0], ["B", "2c", "1/3", "2/3", 0.25], ["O", "6h", 0.4879, 0.9758, 0.25]], "relaxed_in": "r²SCAN", "starting_structure": "a calculated one, made by putting other elements into a structure from the Materials Project or the Crystallography Open Database and relaxing it with the learned potential PET-OMat"}, "ground_state": {"method": "r²SCAN", "program": "our DFT code", "energy_above_hull_meV_per_atom": 0, "magnetic_order": "none"}, "notes_on_the_results": {"notes": ["VASP then ran HSE06 on three of the defect's structures and on the perfect cell, with the atoms held. Those are the states that were stable in r²SCAN or might become so, and the hybrid hasn't tested any other charge. The valence-band top is the perfect cell's highest level, moved by r²SCAN's step from its k-point to the true top, and the gap of 2.9 eV is HSE06's by our DFT code. These values leave out spin–orbit coupling, which narrows the ground state's gap by 0.16 eV.", "As the Fermi level rises through the gap, the defect's charge goes from +1 to −1. (+1/−1) lies 2.56 eV above the valence-band top and 0.34 eV below the conduction-band bottom. It takes more than one electron at once (negative U), and there the charge 0 lies 0.17 eV higher.", "Counting from the valence-band top, the study from r²SCAN's energies, in the same gap, has (+1/−1) at 2.38 eV.", "At a charge of +1, it has 1 B at 1.46 Å, where O had 1 B at 1.37 Å. At a charge of −1, it has 3 Ca at 2.20 to 2.31 Å, 1 B at 2.24 Å and 4 O at 2.56 to 2.66 Å, where O had 1 B at 1.37 Å, 2 Ca at 2.36 Å and 4 O at 2.38 to 2.75 Å, and lies 0.5 Å off the site, and one B atom has moved 0.8 Å away from the defect's site.", "HSE06 often makes so wide a gap too narrow, by a few tenths of an eV or, in the widest, by over 2 eV, so levels may lie further from one edge or both than is given, and one just inside the true gap may be missed."], "on_the_method": {"known_error": "Twenty donors' levels were 0.13 eV from measured ones on average, but the eight deeper than 0.1 eV were 0.3 off and the worst 1.2."}}, "run_times": {"this_property": ["Our DFT code, r²SCAN single point (16 atoms, 50 k-points): 10 s on 4 vCPUs (Intel Xeon).", "Our DFT code, HSE06 single point with band energies (16 atoms, 50 k-points, bands at 1 k-point): 49 s on 16 vCPUs (Intel Xeon).", "Our DFT code, r²SCAN single point with band energies (16 atoms, 108 k-points, bands at 4 k-points): 16 s on 4 vCPUs (Intel Xeon).", "Our DFT code, r²SCAN DFPT Γ-point phonons, permittivity and Born charges with their ground state (16 atoms, 81 k-points, further k-points of its own for the field's response): 46 s on 16 vCPUs (AMD EPYC).", "pydefect, finite-size charge corrections, 14 runs: 2 to 3 s each on 4 vCPUs (Intel Xeon), summing to 33 s.", "Its runs, timed or not, include those on the perfect crystal, and the semilocal search for the defect's structures."]}}